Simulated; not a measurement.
{"formula": "KYW2O8", "space_group": "C2/c", "property": "Bader charges", "method": {"name": "r²SCAN, with Bader's analysis of the density", "program": "our DFT code", "known_error": "In our tests on over 100 crystals, our DFT code's and VASP's mean charges of an element differed by 0.01 e in the median, and by about 0.3 e at most, in perchlorates, where our DFT code's match a calculation with all the electrons."}, "notes": ["Sites are numbered by element in the order of the structure's list, and are given only where an element's atoms differ by 0.05 e or more.", "A Bader charge is not an oxidation state: in a salt it's usually smaller, and in an alloy it also counts how the atoms share the space.", "Our own script averages the atoms' charges, and gives any maximum of the density on a bond between two like atoms of a non-metal or metalloid to those atoms.", "The values leave out spin–orbit coupling.", "The remaining notes are on the crystal's structure and ground state.", "In a wide-gap oxide of Ti, V, Nb, Ta, Mo or W, the gap in r²SCAN is typically 0 to 15% below the measured edge of absorption, by our tests."], "caution": "The crystal's structure or ground state is in some doubt; see the notes after the results.", "structure": {"cell": {"a": 10.662, "b": 10.365, "c": 7.551, "beta": 130.82}, "sites": [["K", "4e", 0, 0.2009, 0.25], ["Y", "4e", 0, 0.7722, 0.25], ["W", "8f", 0.1966, 0.5007, 0.736], ["O", "8f", 0.0236, 0.3919, 0.9707], ["O", "8f", 0.126, 0.0812, 0.6881], ["O", "8f", 0.1912, 0.4245, 0.4435], ["O", "8f", 0.2253, 0.1573, 0.126]], "relaxed_in": "r²SCAN", "starting_structure": "a calculated one from the Materials Project"}, "values": {"mean_charges_e": {"K": 0.88, "Y": 2.32, "W": 3.08, "O": -1.17}, "charges_of_unlike_sites_e": {"O1": -1.26, "O2": -1.13, "O3": -1.11, "O4": -1.18}, "mean_basin_volumes_Å3": {"K": 18.4, "Y": 12.2, "W": 9.2, "O": 13.6}}, "ground_state": {"method": "r²SCAN", "program": "our DFT code", "energy_above_hull_meV_per_atom": 0, "magnetic_order": "none"}, "notes_on_the_results": {"notes": ["The remaining notes are on the crystal's structure and ground state.", "Learned potentials relaxed some other structures of this formula and put them higher, and DFT didn't calculate them, so one may still be lower."]}, "run_times": {"this_property": ["Our DFT code, r²SCAN single point with Bader charges (24 atoms, 5×5×5 k-mesh): 14 s on 16 vCPUs (AMD EPYC)."]}}